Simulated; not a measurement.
{"formula": "C9H8O", "space_group": "P2_1/c", "property": "Bader charges", "method": {"name": "r²SCAN+rVV10, with Bader's analysis of the density", "program": "our DFT code", "known_error": "In our tests on over 100 crystals, our DFT code's and VASP's mean charges of an element differed by 0.01 e in the median, and by about 0.3 e at most, in perchlorates, where our DFT code's match a calculation with all the electrons."}, "notes": ["Sites are numbered by element in the order of the structure's list, and are given only where an element's atoms differ by 0.05 e or more.", "A Bader charge is not an oxidation state: in a salt it's usually smaller, and in an alloy it also counts how the atoms share the space.", "Our own script averages the atoms' charges, and gives any maximum of the density on a bond between two like atoms of a non-metal or metalloid to those atoms.", "The remaining notes are on the crystal's structure and ground state.", "In a crystal of molecules, the gap in r²SCAN+rVV10 was typically 35 to 45% narrower than by G₀W₀ in our tests."], "structure": {"cell": {"a": 5.85, "b": 12.489, "c": 9.103, "beta": 93.34}, "sites": [["C", "4e", 0.0432, 0.1268, 0.4379], ["C", "4e", 0.076, 0.6055, 0.3629], ["C", "4e", 0.0967, 0.1374, 0.5946], ["C", "4e", 0.1422, 0.076, 0.1926], ["C", "4e", 0.1749, 0.657, 0.1198], ["C", "4e", 0.2009, 0.0864, 0.3415], ["C", "4e", 0.2339, 0.6465, 0.2689], ["C", "4e", 0.3032, 0.1261, 0.6671], ["C", "4e", 0.3231, 0.1388, 0.825], ["H", "4e", 0.047, 0.6572, 0.8396], ["H", "4e", 0.1255, 0.5975, 0.4788], ["H", "4e", 0.1594, 0.1555, 0.8763], ["H", "4e", 0.2669, 0.0446, 0.1202], ["H", "4e", 0.2958, 0.6915, 0.0472], ["H", "4e", 0.3702, 0.0624, 0.3837], ["H", "4e", 0.4022, 0.6701, 0.3136], ["H", "4e", 0.4588, 0.1086, 0.6122], ["O", "4e", 0.4977, 0.6328, 0.5991]], "relaxed_in": "r²SCAN+rVV10", "starting_structure": "a measured one from the Crystallography Open Database"}, "values": {"mean_charges_e": {"C": 0.08, "H": 0.06, "O": -1.19}, "charges_of_unlike_sites_e": {"C1": 0.0, "C2": -0.05, "C3": -0.05, "C4": -0.04, "C5": -0.05, "C6": -0.05, "C7": -0.04, "C8": -0.04, "C9": 0.99, "H1": 0.07, "H2": 0.08, "H3": 0.03, "H4": 0.09, "H5": 0.06, "H6": 0.04, "H7": 0.08, "H8": 0.05}, "mean_basin_volumes_Å3": {"C": 10.7, "H": 6.3, "O": 19.6}}, "ground_state": {"method": "r²SCAN+rVV10", "program": "our DFT code", "energy_above_hull_meV_per_atom": 209, "magnetic_order": "none"}, "notes_on_the_results": {"notes": ["The remaining notes are on the crystal's structure and ground state.", "Its volume ends 7% smaller than in the measured structure from which it began. The calculation leaves out thermal and zero-point expansion."]}, "run_times": {"this_property": ["Our DFT code, r²SCAN+rVV10 single point with Bader charges (72 atoms, 60 k-points): 35 s on 16 vCPUs (AMD EPYC)."]}}